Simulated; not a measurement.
{"material": "Zn(0001) on AlF₃(10−10) (rhombohedral trifluoride structure)", "family": "metal films on oxides and halides", "design": {"metal": "Zn(0001)", "substrate": "AlF3(10-10)"}, "interface": "Zn(0001) on AlF₃(10−10) (rhombohedral trifluoride structure)", "metal_structure": "hcp", "model": "A clean film on a clean face, at 0 K. It is strained to a common cell with at least six of its atoms to a layer, and never to a smaller one or a multiple of that, even where the two lattices match, so it usually meets the face at many different sites. The work of adhesion is the work to part them, or twice the metal's surface energy if that is less. The contact angle follows from it by the Young–Dupré equation.", "method": "r²SCAN+rVV10 with PAW at 450 eV, in the DFT code. The learned potential PET-MAD searched for the face's reconstruction and the film's placing, and DFT relaxed the lowest that it found, with the ceramic's lower half held and the film's outer layers rigid. There is no dipole correction. Each material's crystal and surface energy, and an insulator's band edges, were calculated once beforehand, and aren't among this design's timed runs.", "check_against_measurements": {"summary": "The work of adhesion was compared with published wetting, mostly read at second hand (Harding 1970, Ogino 1973, Li 1992, Gladkikh 2015, and others). Nearly all is of liquid drops, whose works were divided by 0.78, the median ratio of the liquids' measured tensions to the calculated surface energies. On 46 pairs, changes were 0.73 J/m² off, against 0.84 for predicting none, but changes of substrate alone were no better than predicting none, and Fe, Co and Ni on silica came out about 1 J/m² too low. So the least change is supported only for a change of metal. A single contact angle, fitted to all pairs, does better, at 0.60. Pairs that reacted in the laboratory were left out, though some are allowed here, such as Ti on MgO. The angle was not scored, and the height and the barrier are unchecked. Three pairs that were found later, on Y₂O₃ and BaTiO₃, were missed by 0.4 to 0.6 J/m², and leave those figures nearly as they are. Only 16 of the listed crystals were compared, so the rest are unchecked, as are films of Sb, Bi and compounds.", "properties": {"work of adhesion": {"bar": "missed, with an error in a change of 0.73 J/m² where at most 0.45 was allowed, and 73% of signs right where 80% were needed", "least_change_taken_as_resolved": "0.8 J/m²"}}, "failed": {"a work of adhesion's change between two substrates": "an error in a change of 0.68 J/m², against a bar of 0.45 and 0.60 for predicting no change"}}, "work_of_adhesion_J_per_m2": 0.17, "work_to_part_J_per_m2": 0.17, "work_to_part_before_sides_relax_J_per_m2": 0.18, "work_to_part_by_PET_MAD_J_per_m2": 0.16, "given_back_as_sides_relax_J_per_m2": {"film": 0.0, "ceramic": 0.01}, "contact_angle_degrees": 135, "metal_surface_energy_J_per_m2": 0.58, "ceramic_surface_energy_mean_of_both_faces_J_per_m2": 1.28, "first_layer_above_highest_ceramic_atom_angstrom": 2.71, "first_layer_to_nearest_ceramic_atom": {"Zn–F": {"least_angstrom": 2.82, "mean_angstrom": 3.46, "film_atoms": 10, "film_atoms_near_the_least": 3, "near_means_within_angstrom": 0.35}, "Zn–Al": {"least_angstrom": 4.08, "mean_angstrom": 4.66, "film_atoms": 10, "film_atoms_near_the_least": 3, "near_means_within_angstrom": 0.35}}, "in_the_top_angstrom_of_a_cell_of_the_bare_face": "2 F", "area_angstrom2": 60.0, "film_principal_strains": [0.0591, -0.0455], "angle_as_laid_between_film_shortest_in_plane_bond_and_face_shortest_repeat_degrees": 27.5, "k_mesh": [5, 2, 1], "electron_barrier_with_HSE06_edges_eV": 2.04, "ceramic_HSE06_gap_on_its_mesh_eV": 10.71, "barrier_range_over_the_middle_atoms_eV": 0.56, "barrier_definition": "The bulk's HSE06 conduction edge, lined up on the electrostatic potential at the slab's middle atoms, less the slab's r²SCAN+rVV10 Fermi level. The range is the span of those atoms' line-ups. That span is between single sites of a thin, relaxed slab, and isn't the mean's error. In 173 test designs the innermost atoms alone moved the mean by at most about 0.25 eV.", "bulk_HSE06_and_r2SCAN_edges_seconds_on_16_CPUs": 45, "crystals": ["AlF₃ is indexed in R-3c, with a = 4.802 Å, c = 12.491 Å, as DFT relaxed it. It started from the Crystallography Open Database's entry 1000467, which PET-MAD relaxed first."], "structure_relaxed_by_PET_MAD": {"cell_angstrom": [[-1.723, 4.482, 0.0], [-11.66, -4.482, 0.0], [0.0, 0.0, 30.036]], "elements": ["F", "F", "F", "Al", "Al", "F", "F", "F", "F", "F", "F", "Al", "Al", "F", "F", "F", "F", "F", "F", "Al", "Al", "F", "F", "F", "F", "F", "F", "Al", "Al", "F", "F", "F", "F", "F", "F", "Al", "Al", "F", "F", "F", "F", "F", "F", "Al", "Al", "F", "F", "F", "Zn", "Zn", "Zn", "Zn", "Zn", "Zn", "Zn", "Zn", "Zn", "Zn", "Zn", "Zn", "Zn", "Zn", "Zn", "Zn", "Zn", "Zn", "Zn", "Zn", "Zn", "Zn", "Zn", "Zn", "Zn", "Zn", "Zn", "Zn", "Zn", "Zn", "Zn", "Zn", "Zn", "Zn", "Zn", "Zn", "Zn", "Zn", "Zn", "Zn"], "positions_angstrom": [[-9.545, -3.097, 5.5], [-5.054, 2.615, 5.503], [-7.877, 0.176, 6.797], [-4.026, -1.445, 6.904], [-11.508, 0.614, 6.903], [-1.625, 1.316, 6.797], [-11.884, -1.04, 6.922], [-5.413, -0.468, 6.921], [-6.192, 1.727, 7.905], [-10.993, -3.19, 7.902], [-3.051, -0.632, 8.058], [-0.953, 2.166, 8.077], [-6.809, -0.006, 8.078], [-10.241, 0.665, 8.059], [-7.124, -1.751, 8.369], [-2.355, 3.25, 8.37], [-1.512, 0.986, 9.309], [-8.015, 0.495, 9.309], [-11.724, -1.414, 9.477], [-7.773, -2.988, 9.477], [-1.943, -0.747, 9.477], [-5.545, -0.08, 9.477], [-4.12, 2.014, 9.749], [-9.263, -2.014, 9.749], [-10.147, 0.209, 10.609], [-3.288, -0.229, 10.608], [-7.016, -2.144, 10.952], [-4.801, 0.739, 10.821], [-10.624, -1.526, 10.82], [-2.539, 3.615, 10.951], [-11.025, -3.258, 11.048], [-6.26, 1.756, 11.053], [-5.418, -0.475, 12.004], [-11.895, -1.037, 12.002], [-4.067, 1.607, 12.256], [-11.57, -4.428, 12.29], [-7.45, 2.261, 12.291], [-9.498, -1.678, 12.254], [-8.046, 0.509, 12.436], [-1.527, 0.954, 12.434], [-2.386, 3.268, 13.499], [-7.14, -1.793, 13.497], [-10.925, -3.606, 13.62], [-8.53, -0.828, 13.358], [-2.779, 1.62, 13.365], [-6.427, 2.087, 13.63], [-3.056, 0.786, 14.747], [-9.29, -0.404, 14.749], [-13.54, -0.148, 17.349], [-13.236, 2.552, 17.385], [-15.867, -1.07, 17.417], [-15.553, 1.64, 17.423], [-18.202, -1.937, 17.155], [-17.901, 0.741, 17.372], [-20.532, -2.821, 17.426], [-20.228, -0.142, 17.413], [-22.871, -3.719, 17.38], [-22.561, -1.046, 17.302], [-14.966, 0.089, 19.806], [-14.661, 2.785, 19.824], [-17.299, -0.822, 19.803], [-16.996, 1.88, 19.799], [-19.624, -1.7, 19.792], [-19.324, 0.985, 19.804], [-21.958, -2.602, 19.836], [-21.657, 0.092, 19.782], [-12.632, 0.986, 19.786], [-23.983, -0.814, 19.787], [-13.54, -0.14, 22.165], [-13.235, 2.549, 22.165], [-15.872, -1.036, 22.165], [-15.567, 1.653, 22.165], [-18.204, -1.933, 22.165], [-17.899, 0.756, 22.165], [-20.535, -2.829, 22.165], [-20.231, -0.14, 22.165], [-22.867, -3.726, 22.165], [-22.563, -1.036, 22.165], [-14.993, 0.159, 24.536], [-14.688, 2.848, 24.536], [-17.325, -0.738, 24.536], [-17.02, 1.951, 24.536], [-19.656, -1.634, 24.536], [-19.352, 1.055, 24.536], [-21.988, -2.53, 24.536], [-21.684, 0.159, 24.536], [-12.661, 1.055, 24.536], [-24.016, -0.738, 24.536]]}, "structure_relaxed_by_DFT": {"cell_angstrom": [[-1.723, 4.482, 0.0], [-11.66, -4.482, 0.0], [0.0, 0.0, 30.036]], "elements": ["F", "F", "F", "Al", "Al", "F", "F", "F", "F", "F", "F", "Al", "Al", "F", "F", "F", "F", "F", "F", "Al", "Al", "F", "F", "F", "F", "F", "F", "Al", "Al", "F", "F", "F", "F", "F", "F", "Al", "Al", "F", "F", "F", "F", "F", "F", "Al", "Al", "F", "F", "F", "Zn", "Zn", "Zn", "Zn", "Zn", "Zn", "Zn", "Zn", "Zn", "Zn", "Zn", "Zn", "Zn", "Zn", "Zn", "Zn", "Zn", "Zn", "Zn", "Zn", "Zn", "Zn", "Zn", "Zn", "Zn", "Zn", "Zn", "Zn", "Zn", "Zn", "Zn", "Zn", "Zn", "Zn", "Zn", "Zn", "Zn", "Zn", "Zn", "Zn"], "positions_angstrom": [[-9.545, -3.097, 5.5], [-5.054, 2.615, 5.503], [-7.877, 0.176, 6.797], [-4.026, -1.445, 6.904], [-11.508, 0.614, 6.903], [-1.625, 1.316, 6.797], [-11.884, -1.04, 6.922], [-5.413, -0.468, 6.921], [-6.192, 1.727, 7.905], [-10.993, -3.19, 7.902], [-3.051, -0.632, 8.058], [-0.953, 2.166, 8.077], [-6.809, -0.006, 8.078], [-10.241, 0.665, 8.059], [-7.124, -1.751, 8.369], [-2.355, 3.25, 8.37], [-1.512, 0.986, 9.309], [-8.015, 0.495, 9.309], [-11.724, -1.414, 9.477], [-7.773, -2.988, 9.477], [-1.943, -0.747, 9.477], [-5.545, -0.08, 9.477], [-4.12, 2.014, 9.749], [-9.263, -2.014, 9.749], [-10.155, 0.206, 10.579], [-3.295, -0.232, 10.579], [-7.008, -2.162, 10.926], [-4.805, 0.743, 10.841], [-10.622, -1.529, 10.841], [-2.543, 3.633, 10.926], [-11.038, -3.257, 11.033], [-6.271, 1.747, 11.033], [-5.426, -0.485, 11.978], [-11.906, -1.033, 11.979], [-4.036, 1.6, 12.236], [-11.581, -4.427, 12.298], [-7.458, 2.252, 12.299], [-9.477, -1.651, 12.236], [-8.057, 0.509, 12.463], [-1.533, 0.95, 12.458], [-2.379, 3.253, 13.465], [-7.139, -1.769, 13.467], [-10.895, -3.578, 13.57], [-8.549, -0.823, 13.412], [-2.79, 1.605, 13.409], [-6.378, 2.083, 13.57], [-3.123, 0.684, 14.703], [-9.417, -0.374, 14.708], [-13.548, -0.122, 17.39], [-13.246, 2.57, 17.397], [-15.87, -1.039, 17.438], [-15.567, 1.664, 17.464], [-18.21, -1.912, 17.397], [-17.907, 0.767, 17.429], [-20.546, -2.809, 17.43], [-20.239, -0.116, 17.42], [-22.878, -3.709, 17.407], [-22.569, -1.03, 17.44], [-14.976, 0.115, 19.797], [-14.672, 2.813, 19.8], [-17.311, -0.783, 19.793], [-17.005, 1.907, 19.803], [-19.639, -1.674, 19.778], [-19.34, 1.019, 19.796], [-21.975, -2.57, 19.804], [-21.67, 0.117, 19.787], [-12.646, 1.014, 19.781], [-24.002, -0.779, 19.789], [-13.531, -0.164, 22.146], [-13.227, 2.525, 22.146], [-15.863, -1.06, 22.146], [-15.559, 1.629, 22.146], [-18.195, -1.957, 22.146], [-17.891, 0.732, 22.146], [-20.527, -2.853, 22.146], [-20.223, -0.164, 22.146], [-22.859, -3.75, 22.146], [-22.555, -1.06, 22.146], [-14.984, 0.135, 24.517], [-14.68, 2.824, 24.517], [-17.316, -0.762, 24.517], [-17.012, 1.927, 24.517], [-19.648, -1.658, 24.517], [-19.344, 1.031, 24.517], [-21.98, -2.554, 24.517], [-21.676, 0.135, 24.517], [-12.653, 1.031, 24.517], [-24.008, -0.762, 24.517]]}, "run_times": ["search of a film's placings with PET-MAD (88 atoms): 52 s on 16 vCPUs (AMD EPYC).", "r²SCAN+rVV10 relaxation of a slab, 5 runs (40 to 88 atoms): 26 to 224 s each on 16 vCPUs (AMD EPYC, Intel Xeon).", "r²SCAN+rVV10 levels of a slab (88 atoms): 29 s on 16 vCPUs (AMD EPYC)."]}